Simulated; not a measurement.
{"formula": "Ca2Pd3AuSb4", "space_group": "P-4m2", "property": "optical response and colour of a metal", "method": {"name": "r²SCAN", "program": "dft", "known_error": "In our tests on 21 metals, its reflectance near 633 nm missed the measured one by 4 percentage points in the median, but by 19 to 28 in copper, TiN and AuAl₂, and in an earlier test by 38 in VN."}, "notes": ["The spectrum is that of independent particles, without local fields or spin–orbit coupling. The free electrons' damping isn't calculated, but taken as 0.1 eV. The transitions between bands are smeared by 0.1 eV, and their lifetimes, which would smooth peaks and dips, are left out.", "A reflectance is a flat surface's at normal incidence, and the colour is that of its mirror reflection in daylight. They and ε are means over polarisations. The film is free-standing and has that mean ε, and the sunlight is AM1.5G. The sphere is far smaller than the wavelength, and a value for a range is a mean over photon energy. The dip is the lowest clear local minimum from 390 to 750 nm, and its place is only rough.", "The lowest plasmon is taken as the first energy at which ε₁ rises through zero with an ε₂ under 2, or under 5 if that zero is sharp. The strongest peak of energy loss can lie far higher. Over 8 eV ε₁ often grazes zero, so the plasmon can be many eV wide, and another zero could have counted. Its energy hasn't been tested against measurement."], "structure": {"cell": {"a": 4.565, "c": 11.078}, "sites": [["Ca", "2g", 0, 0.5, 0.2365], ["Pd", "1a", 0, 0, 0], ["Pd", "2g", 0, 0.5, 0.6296], ["Au", "1b", 0.5, 0.5, 0], ["Sb", "1c", 0.5, 0.5, 0.5], ["Sb", "1d", 0, 0, 0.5], ["Sb", "2g", 0, 0.5, 0.863]], "relaxed_in": "r²SCAN", "starting_structure": "a calculated one from the Alexandria database"}, "values": {"unscreened_plasma_energy_of_free_electrons_eV": 4.0, "least_unscreened_plasma_energy_over_polarisations_eV": 3.49, "polarisation_of_plasmon_and_onset": "across c", "lowest_plasmon_eV": 13.25, "interband_onset_eV": null, "reflectance_percent": {"450 nm": 40, "550 nm": 35, "633 nm": 47, "650 nm": 51}, "permittivity_at_633_nm": {"ε1": -2.7, "ε2": 7.4}, "dip_in_reflectance": {"wavelength_nm": 540, "reflectance_percent": 35}, "interband_ε2": {"0.5 eV": 84, "0.75 eV": 43, "1 eV": 34, "1.25 eV": 22, "1.5 eV": 13, "2 eV": 7.2, "3 eV": 10, "5 eV": 7.6}, "plasmonic_quality_−ε1/ε2_at_633_nm": 0.37, "colour_CIELAB": {"L*": 68, "a*": 8, "b*": -2, "C*": 9}, "sunlight_absorbed_by_an_opaque_piece_percent": 42, "daylight_through_a_10_nm_film_percent": 47, "width_of_hyperbolic_range_eV": 0.0, "absorption_of_a_small_sphere_in_water_um2_per_um3": {"400 to 700 nm": 23, "700 to 1350 nm": 6.8}, "mean_interband_ε2_from_800_to_2500_nm": 35}, "ground_state": {"method": "r²SCAN", "program": "dft", "energy_above_hull_meV_per_atom": 67, "magnetic_order": "none"}, "notes_on_the_results": {"notes": ["The free electrons' plasma energy is 4.00 eV (4.2 across c and 3.5 along c). The plasmon is given for light polarised across c, where the crystal conducts best. That polarisation's ε₁ first rises through zero at 2.15 eV, but with an ε₂ of 7.7 that is too damped to count as a plasmon. The lowest zero that is sharp, or has little loss, is the plasmon at 13.25 eV.", "Up to 8 eV, the mean ε₂ of the transitions between bands has a local peak of 10 at 2.7 eV. For light polarised across c, the ε₂ of the transitions between bands is already over 1 at 0.3 eV, the lowest energy that is looked at, so no onset is given. A clear window, in which it stays under 1 just above the plasmon, is looked for only where the plasmon lies under 5 eV.", "At 633 nm, depending on the polarisation, it reflects 49% across c and 43% along c, a contrast of 5 points by the unrounded values.", "Between 0.5 and 5 eV, a small sphere of it in water absorbs with its most prominent peak at 1.97 eV, where its cross-section for each volume is 28 μm² per μm³ and ε is −2.9 + 7.5i for the polarisation that absorbs most. By 5 eV that cross-section has risen further, to 59. The sphere's plasmon needs ε₁ near −3.5 and a small ε₂.", "From 5.95 eV to 6.52 eV, ε₁ is negative for one polarisation and positive for another, and that is the widest of several such stretches. But to count as hyperbolic it has to be larger in size than ε₂ in both, and no such range is 0.05 eV wide. Within that stretch it comes nearest at 6.36 eV, where ε is −1.3 + 5.7i across c and 0.70 + 5.5i along c."]}, "run_times": {"this_property": ["r²SCAN single point with independent-particle optics (10 atoms, 256 k-points, 128-point k-mesh for the optics, 168 bands, k·p interpolation between the k-points): 2.4 min on 4 vCPUs (AMD EPYC)."]}}